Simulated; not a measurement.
{"formula": "FrF5", "space_group": "C2/c", "property": "refractive index and optical absorption", "method": {"name": "r²SCAN by independent particles, moved to HSE06's gap, without excitons, local fields, phonons or spin–orbit coupling", "program": "dft", "known_error": "In our tests on 54 crystals with direct gaps over 1.2 eV, it missed the refractive index measured below the gap by 3% on average, while Abbe numbers were about a quarter too high, and absorption near the edge was often only half the measured."}, "notes": ["The onsets share the error of HSE06's gap. In our tests on 150 semiconductors to which it gave 1 to 4 eV, HSE06 missed the measured gap by 0.3 eV on average, and was up to about 1 eV too narrow in ionic ones.", "Coordinates of k are in the reciprocal axes of the conventional cell.", "The remaining notes are on the crystal's structure and ground state.", "Nearly all the compounds of Fr from which the hull is built are copies of like elements' compounds, so a missing competing phase is likelier than usual.", "The gap of a halide in r²SCAN is typically 25 to 35% too narrow, by our tests.", "With spin–orbit coupling a gap in r²SCAN is usually too narrow, so it needn't be nearer the real one than the gap without."], "caution": "Some of these results are doubtful; see the notes after them.", "structure": {"cell": {"a": 5.956, "b": 6.67, "c": 11.766, "beta": 108.76}, "sites": [["Fr", "4e", 0, 0.0617, 0.25], ["F", "4e", 0, 0.6097, 0.25], ["F", "8f", 0.1857, 0.2892, 0.9343], ["F", "8f", 0.2269, 0.3487, 0.4766]], "relaxed_in": "r²SCAN", "starting_structure": "a guess, made by putting other elements into another crystal's structure, with its cell estimated from like compounds, by learned potentials and a fit to DFT's volumes"}, "values": {"refractive_index_at_long_wavelengths": 1.95, "electronic_permittivity": 3.81, "refractive_index_at_589_nm": 2.41, "refractive_index_at_589_nm_by_polarisation": {"at 12° from a": 1.45, "along b": 1.77, "at 30° from c": 3.48}, "birefringence_at_long_wavelengths": 1.138, "birefringence_at_589_nm": 2.037, "abbe_number": null, "onset_of_direct_absorption_at_1_per_μm_eV": 2.46, "onset_above_band_gap_eV": 0.1, "onset_of_direct_absorption_at_10_per_μm_eV": 2.59, "direct_absorption_at_589_nm_per_μm": 0, "efficiency_of_an_ideal_solar_cell_0.5_μm_thick_by_direct_absorption_percent": 13.3}, "ground_state": {"method": "r²SCAN", "program": "dft", "energy_above_hull_meV_per_atom": 44, "magnetic_order": "none"}, "notes_on_the_results": {"notes": ["Every transition is moved up by 1.09 eV, which makes the least direct gap 2.37 eV, as in HSE06. That is also its band gap, to within 0.02 eV.", "The transition across r²SCAN's least direct gap, at the zone-boundary point k = (0, 1, 0), is weak: its Kane energy 2|p|²/m is 0.12 eV, as a mean over polarisations. That is summed over the 2 transitions within about 0.03 eV of the lowest. The first transition at that point whose mean Kane energy is 1 eV or more lies 0.24 eV higher.", "Some polarisation reaches 1 per μm at 2.40 eV, and at 2.69 eV all of them do, a spread of 0.28 eV. The first polarisation lies at 54° from c and the last along b, 90° apart.", "Up to 9 eV, the mean ε₂, smoothed by 0.1 eV, has peaks of 13 at 2.7 eV, 1.6 at 4.8 eV, 0.57 at 6.3 eV and 0.56 at 7.5 eV.", "The mean index rises by 1.3592 from 656 to 486 nm, for an Abbe number of 1.0, which doesn't count, since the crystal absorbs at or near those wavelengths.", "Sunlight (AM1.5G) offers 8.0 mA/cm² above the band gap of 2.36 eV, of which a film 500 nm thick on a mirror, with no reflection at its front, absorbs 7.0. With only the radiative loss of a perfect absorber with that gap, a film's efficiency would be 13.3%.", "Spin–orbit coupling, which is left out, narrows the least direct gap by 0.09 eV, and may move the onsets by as much.", "The remaining notes are on the crystal's structure and ground state.", "Started from a learned potential's guess instead, DFT relaxes the crystal into another form, with space group I4/mmm and 18.11 Å³ per atom, which is 22 meV per atom lower, and which the energy above the hull doesn't count."]}, "run_times": {"this_property": ["HSE06 single point with band energies (12 atoms, 75 k-points, bands at 9 k-points): 28 s on 16 vCPUs (Intel Xeon).", "r²SCAN single point with independent-particle optics, 2 runs (12 atoms, 96 k-points): 42 s (1 k-point for the optics, 17 empty bands) and 11 min (44 empty bands, k·p interpolation between the k-points) on 4 vCPUs (Intel Xeon).", "Together these used 53 vCPU-minutes."]}}